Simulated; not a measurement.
{"formula": "Cu2TiTe3", "space_group": "C2/m", "property": "effective masses", "method": {"name": "HSE06 with spin–orbit coupling and without phonons, as the bare bands' conductivity masses, averaged over each edge's carriers at 300 K", "program": "dft"}, "notes": ["Coordinates of k are in the reciprocal axes of the conventional cell.", "The remaining notes are on the crystal's structure and ground state.", "r²SCAN puts Cu's and Ag's filled d levels too high, so such a compound's gap is typically 0.6 to 1.1 eV too narrow, and can close."], "caution": "Some of these results are doubtful; see the notes after them.", "values": {"electron_mass_mₑ": 0.88, "electron_mass_in_the_lightest_direction_mₑ": 0.43, "electron_mass_in_the_heaviest_direction_mₑ": 4.9, "electron_density_of_states_mass_mₑ": 1.8, "effective_density_of_conduction_states_at_300_K_per_cm3": 6.2e+19, "hole_mass_mₑ": 0.52, "hole_mass_in_the_lightest_direction_mₑ": 0.26, "hole_mass_in_the_heaviest_direction_mₑ": 2.1, "hole_density_of_states_mass_mₑ": 0.68, "effective_density_of_valence_states_at_300_K_per_cm3": 1.4e+19}, "structure": {"cell": {"a": 19.987, "b": 4.003, "c": 7.179, "beta": 97.69}, "sites": [["Cu", "4i", 0.0456, 0, 0.1521], ["Cu", "4i", 0.2852, 0, 0.575], ["Ti", "4i", 0.3537, 0, 0.9393], ["Te", "4i", 0.0859, 0, 0.8317], ["Te", "4i", 0.2481, 0, 0.2117], ["Te", "4i", 0.4158, 0, 0.6369]], "relaxed_in": "r²SCAN", "starting_structure": "a measured one from the Crystallography Open Database"}, "ground_state": {"method": "r²SCAN", "program": "dft", "energy_above_hull_meV_per_atom": 0, "magnetic_order": "none"}, "notes_on_the_results": {"notes": ["Electrons at 300 K, from the DFT code's levels in HSE06, with spin–orbit coupling. The sums are on a k-mesh of 3,072 points, calculated only where there are carriers. HSE06's levels were found at 327 distinct points, and give a gap of 0.32 eV. The electrons lie in one valley at the zone-boundary point k = (0, 0, 0.5). Another minimum is 0.25 eV further from the gap, in valleys that take in k = (1, 0.39, −0.5) and the points equivalent to it.", "Over all their valleys, the conductivity mass is 0.43 mₑ along b, 1.13 at 18° from the normal to the bc plane and 4.93 at 18° from c, with a harmonic mean of 0.88. The density-of-states mass is 1.83 mₑ, and so the complexity factor is 3.0, which is that mass over the conductivity mass's harmonic mean in all three directions, both unrounded, to the power 3/2. Among the calculated states within 0.1 eV of the edge, the next band lies at least 0.41 eV higher at the same wavevector. At the centre of the edge's valley, the two are 0.62 eV apart.", "By our limits, HSE06 was made self-consistent on a thinned k-mesh here. In our tests such a mesh left light masses up to 7% off where the direct gap was under 0.8 eV.", "The least direct gap is only 0.49 eV. Light masses often go nearly as that gap, and then share HSE06's error in it. Their mean at 300 K can be well above the mass at the edge itself.", "Holes at 300 K, from the DFT code's levels in HSE06, with spin–orbit coupling. The sums are on a k-mesh of 6,912 points, calculated only where there are carriers. HSE06's levels were found at 275 distinct points, and give a gap of 0.32 eV. The holes lie in one valley at Γ.", "Over all their valleys, the conductivity mass is 0.26 mₑ along b, 0.70 at 3° from the normal to the ab plane and 2.12 at 3° from a, with a harmonic mean of 0.52. The density-of-states mass is 0.68 mₑ, and so the complexity factor is 1.5, which is that mass over the conductivity mass's harmonic mean in all three directions, both unrounded, to the power 3/2. Among the calculated states within 0.1 eV of the edge, the next band lies at least 0.19 eV lower at the same wavevector. At the centre of the edge's valley, the two are 0.32 eV apart.", "The remaining notes are on the crystal's structure and ground state.", "Spin–orbit coupling takes the ground state's density of states at the Fermi level from 0.03 to 0.06 per eV per atom."], "on_the_method": {"known_error": "We have no test on so narrow a gap, and in our tests on 15 crystals without moments and with gaps over 1 eV, HSE06's electron masses were typically 10% from the measured ones, while holes' are less sure."}}, "run_times": {"this_property": ["HSE06 single point with band energies, 4 runs (12 atoms, 64 k-points): from 44 s to 2.4 min (both of those: bands at 11 k-points) on 16 vCPUs, summing to 4.8 min.", "HSE06 single point (12 atoms, 64 k-points): 2.5 min on 16 vCPUs (AMD EPYC).", "r²SCAN single point with band energies, 2 runs (12 atoms, 25 k-points, bands at 39 k-points): 21 to 23 s each on 4 vCPUs (AMD EPYC).", "r²SCAN single point with band energies (12 atoms, 25 k-points, bands at 78 k-points): 13 s on 16 vCPUs (AMD EPYC).", "HSE06+SOC single point with band energies, 84 runs (12 atoms, 25 k-points): from 2.2 min (bands at 7 k-points) to 3.7 min (bands at 8 k-points) on 32 vCPUs (AMD EPYC), summing to 4.2 h.", "Together these used 137 vCPU-hours."]}}